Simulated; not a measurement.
{"formula": "Sc8Ru2Pt", "space_group": "Imm2", "property": "orbital make-up of the electronic states", "method": {"name": "r²SCAN, with Löwdin's projections of the states", "program": "our DFT code", "known_error": "In our tests on 61 crystals, our DFT code and VASP agreed within 0.05 eV on a centre and 1 point on a share nine times in ten, but another choice of orbitals often changes a share by 10 to 60% of itself, and typically moves a centre by 0.1 eV, or by 0.3 for an early metal's d and 0.7 for a metal's p."}, "notes": ["Our DFT code projects the states on free atoms' orbitals, made orthogonal by Löwdin's method, and our own script averages over energy, so counts and shares are approximate.", "A shell's centre is the mean energy of the middle 80% of its filled states, over all its element's atoms, and its marks are the means around their 10% and 90% points. Its count includes its share of the bonds, so a formally empty shell has one too.", "Energies are from the Fermi level, and states are counted down to −12 eV, or −17 for Sc 3d. A shell may have gaps between its marks, so its centre is a mean and needn't be a level. Weight in a distant band can pull a mark far out, and the centre too.", "Densities of states are of both spins, and are converged to about 5%, except beside narrow peaks and in dips. Those at the Fermi level are averaged over about 0.1 eV, so beside a steep edge they take in its tail.", "The rest of the states lies in shells that aren't named, such as most elements' outer s, or in no orbital, as between the atoms. Most metals' empty p shells aren't projected on, so their neighbours' counts and shares take in part of that weight.", "The d shell of Sc is wide enough to take in part of the neighbours' states, so its weight in the filled states and at the Fermi level can be too high.", "These states are calculated without spin–orbit coupling, which would split Pt 5d."], "structure": {"cell": {"a": 4.728, "b": 14.651, "c": 6.421}, "sites": [["Sc", "2a", 0, 0, 0], ["Sc", "2b", 0, 0.5, 0.1977], ["Sc", "4d", 0, 0.1587, 0.6263], ["Sc", "4d", 0, 0.2085, 0.091], ["Sc", "4d", 0, 0.3908, 0.777], ["Ru", "4d", 0, 0.3301, 0.3938], ["Pt", "2a", 0, 0, 0.4084]], "relaxed_in": "r²SCAN", "starting_structure": "a calculated one from the Alexandria database"}, "values": {"filled_shells": {"Sc 3d": {"electrons_per_atom": 1.8, "centre_eV": -1.48, "lower_mark_eV": -3.4, "upper_mark_eV": -0.2}, "Ru 4d": {"electrons_per_atom": 7.6, "centre_eV": -2.1, "lower_mark_eV": -2.7, "upper_mark_eV": -1.3}, "Pt 5d": {"electrons_per_atom": 8.9, "centre_eV": -3.75, "lower_mark_eV": -4.0, "upper_mark_eV": -3.0}}, "states_at_the_fermi_level_per_eV_per_atom": 1.02, "mean_states_per_eV_per_atom_in_ranges_from_the_fermi_level": {"−1.5 to 0 eV": 0.74, "−0.3 to 0 eV": 1.16, "0 to 0.3 eV": 0.78, "0 to 1.5 eV": 1.01}, "shares_at_the_fermi_level_percent": {"Sc 3d": 73, "Ru 4d": 4, "Pt 5d": 2, "the rest": 21}, "states_at_the_fermi_level_per_eV_per_atom_of_its_element": {"Sc 3d": 1.02, "Ru 4d": 0.24, "Pt 5d": 0.19}}, "ground_state": {"method": "r²SCAN", "program": "our DFT code", "energy_above_hull_meV_per_atom": 26, "magnetic_order": "none"}, "notes_on_the_results": {"notes": ["Within 1.5 eV of the Fermi level the density of states, per eV and atom and averaged over about 0.1 eV, is highest (1.94) at the upper end of that range. Within 1.5 eV of the Fermi level it is lowest (0.31) at −0.95 eV."]}, "run_times": {"this_property": ["Our DFT code, r²SCAN single point with density of states (11 atoms, 8×8×8 k-mesh, 15×15×15 k-mesh for the density of states): 1.8 min on 16 vCPUs (AMD EPYC)."]}}